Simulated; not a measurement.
{"formula": "Sc2HfZr6", "space_group": "C2/m", "property": "electric field gradients and quadrupole couplings", "method": {"name": "r²SCAN", "program": "dft", "known_error": "In our tests on 74 crystals, 83 quadrupole couplings of various elements lay typically 10% from the measured ones, and within 25% four times in five, though small ones can be far off."}, "notes": ["The gradients are for atoms at rest. Vzz is the tensor's principal value of largest size. A coupling is the size of eQVzz/h, for the isotope's tabulated quadrupole moment Q (Stone, IAEA, INDC(NDS)-0833, 2021). A site's number counts its element's sites in the structure's order.", "Spin–orbit coupling is left out, which can move the gradients at and beside Hf. In our tests it moved some heavy elements' by next to nothing, and Bi's in Bi₂Se₃ by over half."], "caution": "Some of these results are doubtful; see the notes after them.", "structure": {"cell": {"a": 16.928, "b": 3.238, "c": 7.94, "beta": 103.55}, "sites": [["Sc", "4i", 0.4064, 0, 0.6714], ["Hf", "2a", 0, 0, 0], ["Zr", "4i", 0.0733, 0, 0.6667], ["Zr", "4i", 0.2604, 0, 0.33], ["Zr", "4i", 0.3356, 0, 0.0028]], "relaxed_in": "r²SCAN", "starting_structure": "a calculated one from the Alexandria database"}, "values": {"sites": {"Sc": {"Vzz_1e21_V_per_m2": -1.48, "asymmetry": 0.53, "Vzz_axis": "along a", "isotope": "45Sc", "quadrupole_coupling_size_MHz": 7.89, "highest_NQR_line_MHz": 1.64}, "Hf": {"Vzz_1e21_V_per_m2": 15.7, "asymmetry": 0.25, "isotope": "177Hf", "quadrupole_coupling_size_MHz": 1277, "highest_NQR_line_MHz": 272}, "Zr1": {"Vzz_1e21_V_per_m2": 3.81, "asymmetry": 0.72, "isotope": "91Zr", "quadrupole_coupling_size_MHz": 16.2, "highest_NQR_line_MHz": 4.49}, "Zr2": {"Vzz_1e21_V_per_m2": 3.55, "asymmetry": 0.79, "isotope": "91Zr", "quadrupole_coupling_size_MHz": 15.1, "highest_NQR_line_MHz": 4.14}, "Zr3": {"Vzz_1e21_V_per_m2": 6.38, "asymmetry": 0.05, "isotope": "91Zr", "quadrupole_coupling_size_MHz": 27.2, "highest_NQR_line_MHz": 8.14}}}, "ground_state": {"method": "r²SCAN", "program": "dft", "energy_above_hull_meV_per_atom": 66, "magnetic_order": "none"}, "notes_on_the_results": {"notes": ["At Hf, Zr1, Zr2 and Zr3, a coarser mesh of k-points may change the gradient by up to a quarter, or by 0.04 × 10²¹ V/m² where it is small."]}, "run_times": {"this_property": ["r²SCAN single point with electric field gradients, 2 runs (9 atoms): 22 s (1,120 k-points) and 41 s (1,920 k-points) on 16 vCPUs (AMD EPYC)."]}}